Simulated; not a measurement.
{"formula": "Y2Ge2O7", "space_group": "Fd-3m", "property": "point defect", "of": {"defect": "interstitial Ge"}, "method": {"name": "DD-RSH-CAM supercell at one k-point, with the atoms held where r²SCAN left them after a search in PBEsol, and corrected for its size", "program": "VASP 6.6.1, with our DFT code for the band gap and the permittivities, and pydefect 0.10.1 for the correction", "known_error": "This sort of defect wasn't checked systematically, but donors' levels deeper than 0.1 eV were 0.4 eV from measured ones on average, and anion vacancies' 0.2 eV."}, "notes": ["Only its likeliest places were calculated, so a lower one may have been missed. Only the nearest neighbours are listed, so longer bonds may be left out.", "In our tests on nine oxides of Zn, Cd or main-group metals, DD-RSH-CAM's gap was always wider than the measured one, by 0.7 eV on average. So this gap may be too wide, and levels may lie nearer one edge or both than is given.", "The remaining notes are on the crystal's structure and ground state.", "The gap in r²SCAN is typically 20 to 30% too narrow, by our tests."], "caution": "Some of these results are doubtful; see the notes after them.", "values": {"host_band_gap_eV": 6.55, "stable_charges": [4, 2, 0], "further_charges_may_be_stable": true, "transition_levels": [{"charges": "+4/+2", "above_valence_band_eV": 3.98, "below_conduction_band_eV": 2.58}, {"charges": "+2/0", "above_valence_band_eV": 5.06, "below_conduction_band_eV": 1.5}]}, "structure": {"origin_choice": 2, "cell": {"a": 9.915}, "sites": [["Y", "16c", 0, 0, 0], ["Ge", "16d", 0.5, 0.5, 0.5], ["O", "8a", 0.125, 0.125, 0.125], ["O", "48f", 0.4236, 0.125, 0.125]], "relaxed_in": "r²SCAN", "starting_structure": "a calculated one from the Materials Project"}, "ground_state": {"method": "r²SCAN", "program": "our DFT code", "energy_above_hull_meV_per_atom": 0, "magnetic_order": "none"}, "notes_on_the_results": {"notes": ["Charges from +4 to 0 were calculated, in a supercell of 88 atoms whose images lie 9.9 Å apart. There, at one mean-value k-point, away from Γ, VASP relaxed 19 defect structures with PBEsol, and then, with r²SCAN, the best at each charge that the defect held. A relaxation stops, often at its first step in the second functional, once it is predicted to gain under 4 meV more in the first or 8 meV in the second, and that gain is counted. One that runs out of steps may have up to 50 meV left. The size correction (after Kumagai and Oba) uses a static permittivity of 16.7.", "VASP then ran DD-RSH-CAM on five of the defect's structures and on the perfect cell, with the atoms held. Those are the states that were stable in r²SCAN or might become so, and the hybrid hasn't tested any other charge. The valence-band top is the perfect cell's highest level, moved by r²SCAN's step from its k-point to the true top, and the gap of 6.6 eV is DD-RSH-CAM's by our DFT code. DD-RSH-CAM's share of exact exchange falls from 100% at short range to 24% at long range, which is the inverse of the crystal's electronic permittivity, and is half way between at 0.3 Å.", "As the Fermi level rises through the gap, the defect's charge goes from +4 to +2, then 0. (+4/+2) lies 3.98 eV above the valence-band top and 2.58 eV below the conduction-band bottom. It takes more than one electron at once (negative U), and there the charge +3 lies 1.18 eV higher. (+2/0) lies 5.06 eV above the valence-band top and 1.50 eV below the conduction-band bottom. It takes more than one electron at once (negative U), and there the charge +1 lies 1.19 eV higher. No negative state was found to be stable in the gap.", "Counting from the valence-band top, the study from r²SCAN's energies, in HSE06's gap of 5.2 eV, has (+4/+2) at 2.80 eV; (+2/0) at 4.33 eV. That puts (+4/+2) 2.39 eV and (+2/0) 0.86 eV below HSE06's conduction-band bottom.", "At a charge of +2, it has 3 O at 1.87 Å. At a charge of 0, it has 3 O at 1.97 to 2.08 Å and 2 Ge at 2.17 to 2.33 Å, and one O atom has moved 0.7 Å away from it. At a charge of +4, it has 6 O at 1.89 Å.", "At a charge of +2, DD-RSH-CAM leaves a force of 1.2 eV/Å, net of any in the perfect cell, on an atom, so that state might gain up to some tenths of an eV by relaxing.", "No run was made at a negative charge, since the search stops where PBEsol shows no level of the defect's own for more electrons, so such a state isn't ruled out."]}, "run_times": {"this_property": ["Our DFT code, r²SCAN DFPT permittivity and Born charges with their ground state (22 atoms, 4×4×4 k-mesh, further k-points of its own for the field's response): 17 s on 4 vCPUs (AMD EPYC 9R45).", "Our DFT code, RPA@r²SCAN dielectric matrix at one q-point with its ground state (22 atoms, 4 k-points, 1,017 empty bands, 150 eV screening cutoff): 25 s on 16 vCPUs (AMD EPYC).", "Our DFT code, DD-RSH-CAM single point (22 atoms, 3×3×3 k-mesh): 22 s on 16 vCPUs (Intel Xeon 6975P-C).", "Our DFT code, DD-RSH-CAM's screened stand-in single point with band energies, 2 runs (22 atoms, 3×3×3 k-mesh, bands at 1 k-point): 22 to 39 s each on 16 vCPUs.", "Our DFT code, r²SCAN single point (22 atoms, 4×4×4 k-mesh): 6 s on 4 vCPUs (Intel Xeon 6975P-C).", "Our DFT code, HSE06 single point with band energies, 2 runs (22 atoms, 3×3×3 k-mesh, bands at 1 k-point): 18 to 24 s each on 16 vCPUs (AMD EPYC).", "Our DFT code, r²SCAN single point with band energies (22 atoms, 4×4×4 k-mesh, bands at 4 k-points): 7 s on 4 vCPUs (Intel Xeon 6975P-C).", "Our DFT code, r²SCAN DFPT Γ-point phonons, permittivity and Born charges with their ground state (22 atoms, 4×4×4 k-mesh, further k-points of its own for the field's response): 7.3 min on 4 vCPUs (AMD EPYC 7R43).", "pydefect, finite-size charge corrections, 22 runs: 2 to 4 s each on 4 vCPUs, summing to 60 s.", "Its runs, timed or not, include those on the perfect crystal, and the semilocal search for the defect's structures."]}}